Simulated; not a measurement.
{"formula": "Sr2MnWO6", "space_group": "C2/m", "property": "Bader charges", "method": {"name": "r²SCAN+U (U = 1.7 eV on Mn and 3 eV on W), with Bader's analysis of the density", "program": "our DFT code", "known_error": "In our tests on over 100 crystals, our DFT code's and VASP's mean charges of an element differed by 0.01 e in the median, and by about 0.3 e at most, in perchlorates, where our DFT code's match a calculation with all the electrons."}, "notes": ["A Bader charge is not an oxidation state: in a salt it's usually smaller, and in an alloy it also counts how the atoms share the space.", "Our own script averages the atoms' charges, and gives any maximum of the density on a bond between two like atoms of a non-metal or metalloid to those atoms.", "The values leave out spin–orbit coupling.", "The remaining notes are on the crystal's structure and ground state.", "In our tests on oxides of divalent Mn or Ni, the gap in r²SCAN with a U was mostly too narrow, by up to 1.8 eV.", "r²SCAN+U can choose the wrong magnetic order, or give one to a crystal that really has none."], "structure": {"cell": {"a": 9.806, "b": 5.662, "c": 5.727, "beta": 125.37}, "sites": [["Sr", "4i", 0.2498, 0, 0.7434], ["Mn", "2a", 0, 0, 0], ["W", "2d", 0, 0.5, 0.5], ["O", "4i", 0.2655, 0, 0.1947], ["O", "8j", 0.0382, 0.2618, 0.3047]], "relaxed_in": "r²SCAN+U (U = 1.7 eV on Mn and 3 eV on W)", "starting_structure": "a calculated one from the Alexandria database"}, "values": {"mean_charges_e": {"Sr": 1.64, "Mn": 1.57, "W": 3.17, "O": -1.34}, "mean_basin_volumes_Å3": {"Sr": 16.1, "Mn": 9.3, "W": 8.4, "O": 13.3}}, "ground_state": {"method": "r²SCAN+U", "program": "our DFT code", "energy_above_hull_meV_per_atom": 0, "magnetic_order": "antiferromagnetic"}, "run_times": {"this_property": ["Our DFT code, r²SCAN+U single point with Bader charges (20 atoms, 168 k-points, spin-polarised): 49 s on 16 vCPUs (AMD EPYC)."]}}